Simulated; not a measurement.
{"formula": "MnRh2", "space_group": "Pnma", "property": "Bader charges", "method": {"name": "r²SCAN, with Bader's analysis of the density", "program": "our DFT code", "known_error": "In our tests on over 100 crystals, our DFT code's and VASP's mean charges of an element differed by 0.01 e in the median, and by about 0.3 e at most, in perchlorates, where our DFT code's match a calculation with all the electrons."}, "notes": ["A Bader charge is not an oxidation state: in a salt it's usually smaller, and in an alloy it also counts how the atoms share the space.", "Our own script averages the atoms' charges, and gives any maximum of the density on a bond between two like atoms of a non-metal or metalloid to those atoms.", "Electrons between the atoms, as in an electride, count as an atom's unless the density has a maximum there.", "The remaining notes are on the crystal's structure and ground state.", "r²SCAN can give a metal moments that are too large, or that the real one lacks, and can choose the wrong order.", "r²SCAN's large moments on Mn made several metals' volumes over 5% too large in our tests."], "values": {"mean_charges_e": {"Mn": 0.81, "Rh": -0.41}, "mean_basin_volumes_Å3": {"Mn": 10.3, "Rh": 15.4}}, "structure": {"cell": {"a": 5.351, "b": 3.848, "c": 7.991}, "sites": [["Mn", "4c", 0.1324, 0.25, 0.0892], ["Rh", "4c", 0.1158, 0.25, 0.7538], ["Rh", "4c", 0.1322, 0.25, 0.4174]], "relaxed_in": "r²SCAN", "starting_structure": "a calculated one from the Alexandria database"}, "ground_state": {"method": "r²SCAN", "program": "our DFT code", "energy_above_hull_meV_per_atom": 18, "magnetic_order": "antiferromagnetic"}, "run_times": {"this_property": ["Our DFT code, r²SCAN single point with Bader charges (12 atoms, 550 k-points, spin-polarised): 50 s on 16 vCPUs (AMD EPYC)."]}}